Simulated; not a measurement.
{"formula": "Ba2As6O11", "space_group": "P-1", "property": "spin–orbit splittings at the band edges", "method": {"name": "r²SCAN with spin–orbit coupling", "program": "dft", "known_error": "In our tests on 11 semiconductors with no atom heavier than tellurium, r²SCAN's split-off energies were typically 5% under the measured ones (in Carrier and Wei, arXiv:cond-mat/0403409), while its gaps are usually too narrow, and its spin splittings have had only one test against measurement (Sakano et al., arXiv:1205.3005)."}, "notes": ["The bands, and so the gap, were made self-consistent with spin–orbit coupling, with no atom moved.", "The crystal has an inversion, which with time reversal keeps every level twofold, so no band's spins are split.", "Coordinates of k are in the reciprocal axes of the conventional cell.", "The remaining notes are on the crystal's structure and ground state.", "The gap in r²SCAN is typically 20 to 30% too narrow, by our tests."], "values": {"r²SCAN_gap_without_the_coupling_eV": 3.68, "r²SCAN_gap_with_the_coupling_eV": 3.67, "valence_top_at": "zone-boundary point k = (0.5, 0, 0.5)", "conduction_bottom_at": "zone-boundary point k = (0, 0, 0.5)", "valence_spin_splitting_meV": 0, "valence_spin_splitting_coefficient_α_eV_Å": 0, "conduction_spin_splitting_meV": 0, "conduction_spin_splitting_coefficient_α_eV_Å": 0}, "structure": {"cell": {"a": 8.344, "b": 9.099, "c": 9.373, "alpha": 73.74, "beta": 72.8, "gamma": 76.1}, "sites": [["Ba", "2i", 0.031, 0.4399, 0.2751], ["Ba", "2i", 0.4585, 0.5784, 0.2311], ["As", "2i", 0.099, 0.8951, 0.308], ["As", "2i", 0.1887, 0.1781, 0.9315], ["As", "2i", 0.2006, 0.735, 0.937], ["As", "2i", 0.2951, 0.2597, 0.5684], ["As", "2i", 0.3045, 0.828, 0.5689], ["As", "2i", 0.4172, 0.0912, 0.1827], ["O", "2i", 0.0163, 0.3158, 0.0154], ["O", "2i", 0.1038, 0.7379, 0.2429], ["O", "2i", 0.1504, 0.7874, 0.4942], ["O", "2i", 0.2065, 0.4358, 0.4795], ["O", "2i", 0.2518, 0.6858, 0.744], ["O", "2i", 0.2571, 0.3164, 0.7576], ["O", "2i", 0.2845, 0.193, 0.3095], ["O", "2i", 0.3061, 0.5623, 0.0166], ["O", "2i", 0.3199, 0.921, 0.2136], ["O", "2i", 0.3473, 0.2064, 0.0084], ["O", "2i", 0.4839, 0.6947, 0.4888]], "relaxed_in": "r²SCAN", "starting_structure": "a calculated one from the Materials Project"}, "ground_state": {"method": "r²SCAN", "program": "dft", "energy_above_hull_meV_per_atom": 0, "magnetic_order": "none"}, "notes_on_the_results": {"notes": ["Without the coupling, neither edge is a threefold level that lies clear of the other bands, so no split-off energy is given."]}, "run_times": {"this_property": ["r²SCAN+SOC single point with band energies (38 atoms, 18 k-points, with a search for the band edges over many further k-points): 35 s on 16 vCPUs (AMD EPYC)."]}}